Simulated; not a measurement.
{"formula": "AgBi", "space_group": "P6_3/mmc", "property": "orbital make-up of the electronic states", "method": {"name": "r²SCAN+rVV10, with Löwdin's projections of the states", "program": "our DFT code", "known_error": "In our tests on 61 crystals, our DFT code and VASP agreed within 0.05 eV on a centre and 1 point on a share nine times in ten, but another choice of orbitals often changes a share by 10 to 60% of itself, and typically moves a centre by 0.1 eV, or by 0.3 for an early metal's d and 0.7 for a metal's p."}, "notes": ["Our DFT code projects the states on free atoms' orbitals, made orthogonal by Löwdin's method, and our own script averages over energy, so counts and shares are approximate.", "A shell's centre is the mean energy of the middle 80% of its filled states, over all its element's atoms, and its marks are the means around their 10% and 90% points. Its count includes its share of the bonds, so a formally empty shell has one too.", "Energies are from the Fermi level, and states are counted down to −12 eV, or −17 for Bi 6s and Bi 6p. A shell may have gaps between its marks, so its centre is a mean and needn't be a level. Weight in a distant band can pull a mark far out, and the centre too.", "Densities of states are of both spins, and are converged to about 5%, except beside narrow peaks and in dips. Those at the Fermi level are averaged over about 0.1 eV, so beside a steep edge they take in its tail.", "The rest of the states lies in shells that aren't named, such as most elements' outer s, or in no orbital, as between the atoms. Most metals' empty p shells aren't projected on, so their neighbours' counts and shares take in part of that weight.", "These states are calculated without spin–orbit coupling, which would split Bi 6p."], "structure": {"cell": {"a": 4.557, "c": 5.592}, "sites": [["Ag", "2a", 0, 0, 0], ["Bi", "2c", "1/3", "2/3", 0.25]], "relaxed_in": "r²SCAN+rVV10", "starting_structure": "a calculated one from the Alexandria database"}, "values": {"filled_shells": {"Ag 4d": {"electrons_per_atom": 9.8, "centre_eV": -5.24, "lower_mark_eV": -6.1, "upper_mark_eV": -4.2}, "Bi 6s": {"electrons_per_atom": 1.9, "centre_eV": -11.11, "lower_mark_eV": -12.1, "upper_mark_eV": -5.7}, "Bi 6p": {"electrons_per_atom": 3.4, "centre_eV": -2.9, "lower_mark_eV": -5.9, "upper_mark_eV": -0.6}}, "states_at_the_fermi_level_per_eV_per_atom": 0.42, "mean_states_per_eV_per_atom_in_ranges_from_the_fermi_level": {"−1.5 to 0 eV": 0.4, "−0.3 to 0 eV": 0.35, "0 to 0.3 eV": 0.48, "0 to 1.5 eV": 0.43}, "shares_at_the_fermi_level_percent": {"Bi 6p": 78, "Ag 4d": 8, "Bi 6s": 3, "the rest": 11}, "states_at_the_fermi_level_per_eV_per_atom_of_its_element": {"Ag 4d": 0.071, "Bi 6s": 0.024, "Bi 6p": 0.65}}, "ground_state": {"method": "r²SCAN+rVV10", "program": "our DFT code", "energy_above_hull_meV_per_atom": 115, "magnetic_order": "none"}, "notes_on_the_results": {"notes": ["Within 1.5 eV of the Fermi level the density of states, per eV and atom and averaged over about 0.1 eV, is highest (0.49) at +0.35 eV. Within 1.5 eV of the Fermi level it is lowest (0.33) at −0.30 eV."]}, "run_times": {"this_property": ["Our DFT code, r²SCAN+rVV10 single point with density of states (4 atoms, 567 k-points, 3,468-point k-mesh for the density of states): 23 s on 4 vCPUs (Intel Xeon)."]}}